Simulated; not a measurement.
{"formula": "Rh5Ir2Pt", "space_group": "I4/mmm", "property": "electric field gradients and quadrupole couplings", "method": {"name": "r²SCAN", "program": "dft", "known_error": "In our tests on 74 crystals, 83 quadrupole couplings of various elements lay typically 10% from the measured ones, and within 25% four times in five, though small ones can be far off."}, "notes": ["Spin–orbit coupling is left out, which can move the gradients at and beside Ir and Pt. In our tests it moved some heavy elements' by next to nothing, and Bi's in Bi₂Se₃ by over half."], "caution": "Some of these results are doubtful; see the notes after them.", "values": {"sites": null}, "structure": {"cell": {"a": 3.825, "c": 15.341}, "sites": [["Rh", "2a", 0, 0, 0], ["Rh", "8g", 0, 0.5, 0.1276], ["Ir", "4e", 0, 0, 0.2506], ["Pt", "2b", 0, 0, 0.5]], "relaxed_in": "r²SCAN", "starting_structure": "a calculated one from the Alexandria database"}, "ground_state": {"method": "r²SCAN", "program": "dft", "energy_above_hull_meV_per_atom": 1, "magnetic_order": "none"}, "notes_on_the_results": {"notes": ["The gradients are for atoms at rest. Vzz is the tensor's principal value of largest size, in 10²¹ V/m², and η its asymmetry. C_Q is the size of eQVzz/h, for ¹⁹¹Ir, which has spin 3/2 and Q = +816 mb (Stone, IAEA, INDC(NDS)-0833, 2021). A site's number counts its element's sites in the structure's order. None is given as a value, since a gradient at Ir didn't settle.", "The gradient at Ir didn't settle, since its Vzz of about −0.42 changes by 0.15 on a coarser mesh of k-points.", "Vzz at other sites: Rh1 +1.28, Rh2 −0.17, Pt +1.61. Vzz at Rh2 is unsure, since it changes much with the k-points.", "At another element's site that isn't called unsure, a coarser mesh of k-points may change the gradient by up to a quarter, or by 0.04 × 10²¹ V/m² where it is small."]}, "run_times": {"this_property": ["r²SCAN single point with electric field gradients (8 atoms, 3,888 k-points, 800 eV cutoff): 55 s on 16 vCPUs (AMD EPYC).", "r²SCAN single point with electric field gradients (8 atoms, 1,728 k-points, 800 eV cutoff): 70 s on 4 vCPUs (AMD EPYC).", "Together these used 19 vCPU-minutes."]}}